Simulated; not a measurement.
{"formula": "Bi2W2O9", "space_group": "Pbcn", "property": "point defect", "of": {"defect": "W on Bi's site"}, "method": {"name": "r²SCAN supercell at one k-point, searched from several starting structures in PBEsol, relaxed in VASP, given its energies by single points in our DFT code, corrected for its size, and set against HSE06's band edges", "program": "VASP 6.6.1 for the supercells' structures, with our DFT code for their energies, our DFT code for the band edges and the permittivity, and pydefect 0.10.1 for the correction", "known_error": "This sort of defect wasn't checked systematically, but donors' levels deeper than 0.1 eV were 0.4 eV from measured ones on average, and anion vacancies' 0.6 eV; formation energies were 0.5 eV off for Schottky and Frenkel pairs, nearly all in halides, and a like calculation of neutral oxygen vacancies was 0.8 eV off. All those tests but the oxygen vacancies' had VASP's energies for the supercells, and not our DFT code's. The cells weren't relaxed again in our DFT code, which would usually change the energies only slightly. A capture's relaxation and emission peak are more sensitive to that."}, "notes": ["Charges from +3 to −1 were calculated, in a supercell of 208 atoms whose images lie 10.9 Å apart. There, at one mean-value k-point, away from Γ, VASP relaxed 16 defect structures with PBEsol, and then, with r²SCAN, the best at each charge that the defect held. A relaxation stops, often at its first step in the second functional, once it is predicted to gain under 4 meV more in the first or 8 meV in the second, and that gain is counted. One that runs out of steps may have up to 50 meV left. The size correction (after Kumagai and Oba) uses a static permittivity of 31 to 56 by axis.", "Where W has a partly filled d or f shell, its levels are less sure, since r²SCAN misplaces such a shell.", "Each charge's spin was chosen at a k-point that splits degenerate levels, and in PBEsol unless another came close there, so a higher one may be the true one. Only the nearest neighbours are listed, so longer bonds may be left out. In such a compound of Bi and W, HSE06's gap may be too wide as well as too narrow, and the levels' depths err with it. The edges' error also passes into the formation energies of charged states, and of those with a shallow or localised carrier."], "caution": "Some of these results are doubtful; see the notes after them.", "values": {"host_band_gap_eV": 3.57, "stable_charges": [3, 2, 1], "further_charges_may_be_stable": true, "transition_levels": [{"charges": "+3/+2", "above_valence_band_eV": 2.72, "below_conduction_band_eV": 0.85, "kind": "electron localised at the defect"}, {"charges": "+2/+1", "above_valence_band_eV": null, "below_conduction_band_eV": null}], "formation_energy_with_fermi_level_at_valence_band_top_eV": {"+3": -5.75, "+2": -3.03, "+1": null}, "formation_energy_with_fermi_level_in_mid_gap_eV": -0.4, "growth_for_these_energies": {"favours_the_defect": "most", "chemical_potentials_from_elements_at_0_K_eV": {"W": -1.91, "Bi": 0.0}, "in_equilibrium_with": ["elemental Bi", "solid W₉O₂₆ (structure by analogy)"]}, "opposite_growth": {"chemical_potentials_from_elements_at_0_K_eV": {"W": -6.01, "Bi": -1.99}, "in_equilibrium_with": ["O₂ gas at 1000 K and 1 bar", "solid Bi₂WO₆ from the Materials Project"], "adds_to_formation_energy_eV": 2.12}, "unpaired_electrons": {"+3": 0, "+2": 1}, "capture_of_a_carrier": {"charge_before": 2, "captures": "hole", "zero_phonon_line_eV": 2.72, "relaxation_energy_eV": 0.73, "mean_phonon_energy_meV": 77, "huang_rhys_factor": 9.5, "classical_barrier_to_nonradiative_capture_eV": 1.34, "emission_peak_if_radiative_eV": 1.99, "emission_width_at_300_K_eV": 0.59}}, "structure": {"cell": {"a": 23.837, "b": 5.437, "c": 5.458}, "sites": [["Bi", "8d", 0.1963, 0.2282, 0.134], ["W", "8d", 0.0764, 0.2543, 0.6666], ["O", "4c", 0, 0.6911, 0.25], ["O", "8d", 0.0655, 0.0423, 0.4256], ["O", "8d", 0.0879, 0.4695, 0.9937], ["O", "8d", 0.1514, 0.1809, 0.7269], ["O", "8d", 0.2498, 0.0121, 0.414]], "relaxed_in": "r²SCAN", "starting_structure": "a measured one from the Crystallography Open Database"}, "ground_state": {"method": "r²SCAN", "program": "our DFT code", "energy_above_hull_meV_per_atom": 0, "magnetic_order": "none"}, "notes_on_the_results": {"notes": ["Aligned by the mean electrostatic potential, HSE06's valence-band top lies 0.51 eV below r²SCAN's, and its conduction-band bottom 0.33 eV above r²SCAN's, whose gap is 2.73 eV with the supercell's settings. These values leave out spin–orbit coupling, which narrows the ground state's gap by 0.09 eV. Unless it is said below, a deep level stays put while those edges move, so its depth changes by that edge's shift.", "The formation energies and levels are from single points in our DFT code with r²SCAN, at the same k-point, on the structures that VASP relaxed: the perfect cell's and the defect's at charges of +3, +2, +1, 0 and −1, and also as the trapped electron distorts it. The elements' energies are our DFT code's too, as the chemical potentials are. The structures, the spins, the orbitals that decide which states count, the band masses and the relaxation that follows a capture are VASP's. So are r²SCAN's own gap and band edges above, and the energy by which the perfect crystal traps a carrier, which therefore compares only roughly with the energies here.", "At the level (+3/+2) the electron is localised on a single W (one with 6 O neighbours). Its energy is taken from the orbital that it fills, in the distorted cell with that orbital empty, since r²SCAN would spread it out, and moves with the conduction-band bottom from r²SCAN to HSE06. The level (+2/+1) isn't given: a further electron may well be held like the one before it, but this method can't show how deeply. It isn't known whether the defect can turn negative.", "At a charge of +3, it has 6 O at 1.81 to 2.06 Å, where Bi had 6 O at 2.18 to 2.52 Å, and lies 0.4 Å off the site, and 3 O atoms have moved 0.6 to 0.8 Å towards the defect's site. At a charge of +2 the defect has the localised electron. 66% of its orbital is on one W. The W's 6 bonds to O, of 1.81 to 2.06 Å, lengthen by between 0.00 and 0.10 Å.", "At a charge of +2 the defect can capture a hole from the valence-band top, which frees 2.72 eV. The atoms then move, by 2.6 amu^½ Å in mass-weighted distance, and give 0.73 eV to phonons, so the emission peaks at 1.99 eV. Of that relaxation, 0.20 eV is the correction for the cell's size, mostly for the ions' polarisation beyond it. The motion and its forces are only those within the cell. By the forces that set off that motion, the phonons' mean energy is 77 meV, and so the Huang–Rhys factor is 9.5. That makes the band 0.56 eV wide at half its height in the cold, and 0.59 eV at 300 K. The two states' parabolas cross 1.3 eV up, which is the classical barrier to capture without light. Any error in HSE06's gap passes into these energies. Stiff modes rule the phonons' mean energy, so the Huang–Rhys factor is a lower bound. This isn't the light of a transition within W's own d or f shells, which wasn't calculated. The hole is taken from its band's edge, though by this method it first traps itself in this crystal, by 0.37 eV, which would lower the zero-phonon line by as much. In our tests in GaN, this method's emission peaks were 0.15 to 0.9 eV too low.", "These further numbers aren't settled. States at a charge of +1 and 0 aren't counted, since this method can't put a further, loosely held electron on the same footing as the trapped first one. If they are counted, then by r²SCAN's own states, at +3, +2, +1, 0 and −1, without the trapped one, the metastable (+2/+1) lies 0.69 eV below the conduction-band bottom, (+3/+1) lies 0.50 eV below the conduction-band bottom and (+1/0) lies 0.29 eV below the conduction-band bottom. A carrier in a wide orbital is counted from its band edge there, and moves with it from r²SCAN to HSE06. The energy of so spread an electron depends on the cell. At its one k-point, the perfect crystal's lowest empty level lies 0.04 eV above the conduction-band bottom.", "By this method an electron also traps itself in the perfect crystal, by perhaps 0.20 eV, so no more than the rest of its depth binds it to the defect. Whether a charge more negative than +1 is stable isn't known, since that turns on an energy that this method can't give.", "These numbers aren't settled, and are only for information. With the Fermi level at the valence-band top, the formation energy came out at 0.49 eV or less at a charge of +1 and 4.05 eV or less at 0. A bound isn't a run's energy, but that of the next charge with a weakly bound carrier added.", "O₂ is taken as no richer than at 1000 K and 1 bar, and all else is at 0 K. With the Fermi level less than 1.92 eV above the valence-band top its energy is below zero, so it would form until it had pushed the Fermi level back.", "The remaining notes are on the crystal's structure and ground state.", "Without spin–orbit coupling, a wide gap in r²SCAN of an oxide of Bi is typically within about 10% of the measured edge of absorption."]}, "run_times": {"this_property": ["Our DFT code, r²SCAN single point, 5 runs: from 34 s (52 atoms, 18 k-points) to 6.2 min (208 atoms, 1 k-point, charged cell) on 4 vCPUs, summing to 16 min.", "Our DFT code, r²SCAN single point, 3 runs (208 atoms, 1 k-point, spin-polarised): from 2.0 min to 5.3 min (both of those: charged cell) on 16 vCPUs (Intel Xeon), summing to 9.6 min.", "Our DFT code, HSE06 single point with band energies (52 atoms, 18 k-points, bands at 4 k-points): 5.3 min on 32 vCPUs (AMD EPYC).", "Our DFT code, r²SCAN single point with band energies (52 atoms, 30 k-points, bands at 4 k-points): 18 s on 16 vCPUs (AMD EPYC).", "Our DFT code, r²SCAN single point with band energies (52 atoms, 30 k-points, bands at 14 k-points): 2.1 min on 4 vCPUs (Intel Xeon).", "Our DFT code, r²SCAN DFPT Γ-point phonons, permittivity and Born charges with their ground state (52 atoms, 24 k-points, further k-points of its own for the field's response): 6.8 min on 16 vCPUs (AMD EPYC).", "pydefect, finite-size charge corrections, 23 runs: 3 to 23 s each on 4 vCPUs, summing to 2.2 min.", "Its runs, timed or not, include those on the perfect crystal, and any on an element, but not those behind its hull of competing phases."]}}